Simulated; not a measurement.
{"fragment": "CH2C", "formula": "C2H2", "face": "CoSi₂(111)", "about": "Part of a network of reactions for the thermal atomic layer deposition of CoSi2 on itself. The slab was cut from the crystal at rev-vdW-DF2's lattice (a = 5.349 Å), and is 10.7 Å thick, with its lowest 50% of atoms held and Si outermost. In rev-vdW-DF2 it had the lowest surface energy of 18 endings of 9 low-index faces that aren't polar, each in its smallest cell, at chemical potentials midway between those of the film's equilibria with its two neighbouring solids. In rev-vdW-DF2's tests of this slab with Cl, CO and an adatom, a finer k-mesh than the energies' moved an energy of adsorption by up to 0.02 eV (1.6%), a wider cell (where the site was the same) by 0.01 eV (1.2%), and more held layers by 0.09 eV (7.5%), where the percentages are of those energies' mean size.", "method": "Plane-wave PAW DFT. rev-vdW-DF2 made the structures and vibrations, from starts that learned potentials proposed, and r²SCAN+rVV10, optB88-vdW and RPBE are single points on those structures. optB88-vdW is close kin to rev-vdW-DF2, so their agreement shows little, and RPBE has no dispersion, so it binds large fragments too weakly. A star marks what is adsorbed. Each fragment is alone in its cell on a clean face, where a film that grows is crowded and rough. Energies are electronic, with no zero-point energy unless they say so. The slab is Co36Si72, with its lowest 54 atoms held, in a cell of 1.12 nm² by 27.5 Å, with a dipole correction. Its k-mesh is 2×2 shifted for structures and 3×3 shifted for energies, which are extrapolated from a Gaussian smearing of 0.2 eV. Each energy had a search for lower electronic states. rev-vdW-DF2's also tested for a magnet, and the other methods have spin only where it found one. Free molecules and solids were relaxed in rev-vdW-DF2 too, in cells and meshes of their own, and each method has one cutoff for them and the slab. Atoms count as bonded within 1.22 times the sum of their covalent radii plus 0.1 Å, and hollows of different stacking aren't told apart. Wavenumbers are with the slab held still, so by the reduced mass the stretch of a bond to one of its atoms is too low, by up to about half where that atom is much the lighter.", "search": "The learned potential PET-MAD relaxed 40 starts, which were made by docking it at random sites. It then tried 16 changes to the lowest. Another learned potential relaxed 96 more starts. DFT relaxed 2 of the proposed structures.", "known_errors": ["Against 9 binding energies of H, O and small molecules on Ru, Rh and Ir, derived from measurements, the mean absolute error was 0.33 eV (29% of the mean size) in rev-vdW-DF2, 0.49 (43%) in r²SCAN+rVV10, 0.33 (29%) in optB88-vdW and 0.29 (25%) in RPBE. In rev-vdW-DF2, all of them were too strong. RPBE's error is mostly that of NH₃ and two alkanes, which it binds too weakly or not at all. In rev-vdW-DF2, 7 differences between them of over 0.2 eV (0.61 on average) were 25% off, and 100% had the right sign. So rev-vdW-DF2 missed our pass mark (0.2 eV and 25%, with differences under 50% off and 85% right in sign). Trends between faces are barely tested. No measured case had a halogen, a precursor or a large ligand, or was on Mo or a compound.", "A random 75 early fragments were searched again, about three times as hard and from another seed. In rev-vdW-DF2 that found a state over 0.1 eV lower (3% of a mean formation energy) in 6 of them, by at most 0.8 eV. The larger ones among them had had about 50 to 65 starts on PET-MAD, where later ones have 112."], "formation_energy_eV": {"reaction": "2 CH4(g) → CH2C* + 3 H2(g)", "rev-vdW-DF2": 2.79, "r²SCAN+rVV10": 3.03, "optB88-vdW": 2.76, "RPBE": 3.32, "range": "0.56 eV, 19% of their mean size (0.27 eV without RPBE)", "signs": "agree"}, "in_rev-vdW-DF2": {"bonded": "C to 1 Co and 1 Si", "bonds_to_the_slab_Å": {"C1–Si(s)": [1.85], "C1–Co(s)": [1.95]}, "own_bonds_Å": {"C1–C2": 1.33, "C2–H3": 1.1, "C2–H4": 1.09}, "bader_charge_e": -0.89, "bader_charges_e": {"C1": -0.93, "C2": -0.03, "H3": 0.03, "H4": 0.04}, "work_function_eV": {"clean": 5.15, "with_it": 4.93}, "d_band_centre_of_the_bonded_atoms_when_clean_eV": -1.26, "largest_move_of_a_slab_atom_Å": 0.14, "wavenumbers_cm-1": "73 171 331 357 444 516 861 976 1369 1570 2994 3067", "poses_and_their_eV_above_it_on_the_structures_mesh": [["C to 1 Co and 1 Si", 0.0], ["C to 1 Co and 2 Si; C to 1 Co and 1 Si", 0.12]], "structure_Å": "C1 0.00 0.00 1.20; C2 -0.28 0.15 2.49; H3 -1.19 0.67 2.83; H4 0.38 -0.23 3.28; Co(s) -0.70 0.41 -0.57; Si(s) 1.31 -0.75 0.12"}, "run_times": ["a search for a fragment's poses with the learned potential PET-MAD (112 atoms): 315 s on 16 vCPUs (AMD EPYC).", "relaxations with a learned potential, and not DFT (112 atoms): 11 s on one shared H100.", "rev-vdW-DF2 relaxation of a slab, 3 runs (108 to 112 atoms): 32 to 106 s each on 16 vCPUs (AMD EPYC).", "rev-vdW-DF2 single point on a slab, with a search for lower electronic states, 3 runs (108 to 112 atoms): 19 to 371 s each on 16 vCPUs (AMD EPYC).", "r²SCAN+rVV10 single point on a slab, with a search for lower electronic states, 2 runs (108 to 112 atoms): 115 to 251 s each on 16 vCPUs (AMD EPYC).", "optB88-vdW single point on a slab, with a search for lower electronic states, 2 runs (108 to 112 atoms): 45 to 79 s each on 16 vCPUs (AMD EPYC).", "RPBE single point on a slab, with a search for lower electronic states, 2 runs (108 to 112 atoms): 34 to 60 s each on 16 vCPUs (AMD EPYC).", "rev-vdW-DF2 force constants of an adsorbate by finite differences in the DFT code (112 atoms): 532 s on 16 vCPUs (AMD EPYC)."]}